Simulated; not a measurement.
{"formula": "CsLaTeS", "space_group": "R3m", "property": "refractive index and optical absorption", "method": {"name": "r²SCAN+rVV10 by independent particles, moved to HSE06's gap, without excitons, local fields, phonons or spin–orbit coupling", "program": "dft", "known_error": "In our tests on 54 crystals with direct gaps over 1.2 eV, it missed the refractive index measured below the gap by 3% on average, while Abbe numbers were about a quarter too high, and absorption near the edge was often only half the measured."}, "notes": ["If p, d or f levels of Te form a band edge, spin–orbit coupling mixes them, which can shrink the spread between polarisations. r²SCAN+rVV10 misplaces the f levels of La, so the transitions from or to them are unreliable.", "The onsets share the error of HSE06's gap. In our tests on 150 semiconductors to which it gave 1 to 4 eV, HSE06 missed the measured gap by 0.3 eV on average, and was up to about 1 eV too narrow in ionic ones.", "Coordinates of k are in the reciprocal axes of the conventional cell.", "The remaining notes are on the crystal's structure and ground state.", "The gap in r²SCAN+rVV10 is typically 20 to 30% too narrow, by our tests.", "With spin–orbit coupling a gap in r²SCAN+rVV10 is usually too narrow, so it needn't be nearer the real one than the gap without."], "caution": "Some of these results are doubtful; see the notes after them.", "values": {"refractive_index_at_long_wavelengths": 2.31, "electronic_permittivity": 5.33, "refractive_index_at_589_nm": 2.51, "refractive_index_at_589_nm_by_polarisation": {"across c": 2.56, "along c": 2.4}, "birefringence_at_long_wavelengths": 0.089, "birefringence_at_589_nm": 0.16, "abbe_number": null, "onset_of_direct_absorption_at_1_per_μm_eV": 2.78, "onset_above_band_gap_eV": 0.51, "onset_of_direct_absorption_at_10_per_μm_eV": 3.01, "direct_absorption_at_589_nm_per_μm": 0, "efficiency_of_an_ideal_solar_cell_0.5_μm_thick_by_direct_absorption_percent": 5.8}, "structure": {"cell": {"a": 4.496, "c": 25.455}, "sites": [["Cs", "3a", 0, 0, 0], ["La", "3a", 0, 0, 0.4862], ["Te", "3a", 0, 0, 0.2277], ["S", "3a", 0, 0, 0.7651]], "relaxed_in": "r²SCAN+rVV10", "starting_structure": "a calculated one from the Open Quantum Materials Database"}, "ground_state": {"method": "r²SCAN+rVV10", "program": "dft", "energy_above_hull_meV_per_atom": 27, "magnetic_order": "none"}, "notes_on_the_results": {"notes": ["Every transition is moved up by 0.46 eV, which makes the least direct gap 2.78 eV, as in HSE06. The band gap in HSE06 is 2.27 eV, and without phonons nothing is absorbed between the two.", "The transition across r²SCAN+rVV10's least direct gap, at the zone-boundary point k = (0, 0.5, 1), is allowed: its Kane energy 2|p|²/m is 1.17 eV, as a mean over polarisations (1.8 across c and 0.00 along c).", "Some polarisation reaches 1 per μm at 2.78 eV, and at 3.08 eV all of them do, a spread of 0.31 eV. By axis, it is first reached at 2.78 eV across c and 3.08 eV along c.", "Up to 10 eV, the mean ε₂, smoothed by 0.1 eV, has peaks of 5.1 at 3.3 eV, 6.0 at 4.1 eV and 7.9 at 6.5 eV.", "The mean index rises by 0.2287 from 656 to 486 nm, for an Abbe number of 6.6, which doesn't count, since with phonons the crystal would absorb some of that light across its indirect gap.", "Sunlight (AM1.5G) offers 9.4 mA/cm² above the band gap of 2.27 eV, of which a film 500 nm thick on a mirror, with no reflection at its front, absorbs 3.2 by direct transitions. With only the radiative loss of a perfect absorber with that gap, a film's efficiency would be 5.8%. With so indirect a gap a real film also absorbs with a phonon's help, as silicon does, and could be far more efficient.", "Spin–orbit coupling, which is left out, narrows the least direct gap by 0.13 eV, and may move the onsets by as much."]}, "run_times": {"this_property": ["HSE06 single point with band energies (4 atoms, 64 k-points, bands at 2 k-points): 17 s on 16 vCPUs (Intel Xeon).", "r²SCAN+rVV10 single point with independent-particle optics (4 atoms, 196 k-points, 59 bands, k·p interpolation between the k-points): 63 s on 4 vCPUs (Intel Xeon).", "r²SCAN+rVV10 single point with independent-particle optics (4 atoms, 196 k-points, 1 k-point for the optics, 22 empty bands): 43 s on 4 vCPUs (Intel Xeon).", "Together these used 12 vCPU-minutes."]}}